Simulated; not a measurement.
{"formula": "Na2HAt", "space_group": "P4/nmm", "property": "spin–orbit splittings at the band edges", "method": {"name": "r²SCAN with spin–orbit coupling", "program": "dft", "known_error": "In our tests on 11 semiconductors with no atom heavier than tellurium, r²SCAN's split-off energies were typically 5% under the measured ones (in Carrier and Wei, arXiv:cond-mat/0403409), while its gaps are usually too narrow, and its spin splittings have had only one test against measurement (Sakano et al., arXiv:1205.3005)."}, "notes": ["The bands, and so the gap, were made self-consistent with spin–orbit coupling, with no atom moved.", "The crystal has an inversion, which with time reversal keeps every level twofold, so no band's spins are split.", "The remaining notes are on the crystal's structure and ground state.", "Nearly all the compounds of At from which the hull is built are copies of like elements' compounds, so a missing competing phase is likelier than usual.", "Spin–orbit coupling, left out unless a result names it, is strong in At. In our r²SCAN tests it raised four astatides' formation energies by 0.2 eV per At atom, lowered KAtF₄'s by as much, and narrowed the astatides' gaps by up to 0.9 eV.", "The gap in r²SCAN is typically 20 to 30% too narrow, by our tests.", "With spin–orbit coupling a gap in r²SCAN is usually too narrow, so it needn't be nearer the real one than the gap without."], "structure": {"origin_choice": 2, "cell": {"a": 4.625, "c": 9.348}, "sites": [["Na", "2a", 0.75, 0.25, 0], ["Na", "2c", 0.25, 0.25, 0.3191], ["H", "2c", 0.25, 0.25, 0.0738], ["At", "2c", 0.25, 0.25, 0.6786]], "relaxed_in": "r²SCAN", "starting_structure": "a guess, made by putting other elements into another crystal's structure, with its cell estimated from like compounds, by learned potentials and a fit to DFT's volumes"}, "values": {"r²SCAN_gap_without_the_coupling_eV": 3.73, "r²SCAN_gap_with_the_coupling_eV": 3.16, "valence_top_at": "Z", "conduction_bottom_at": "Z", "valence_spin_splitting_meV": 0, "valence_spin_splitting_coefficient_α_eV_Å": 0, "conduction_spin_splitting_meV": 0, "conduction_spin_splitting_coefficient_α_eV_Å": 0}, "ground_state": {"method": "r²SCAN", "program": "dft", "energy_above_hull_meV_per_atom": 20, "magnetic_order": "none"}, "notes_on_the_results": {"notes": ["Without the coupling, neither edge is a threefold level that lies clear of the other bands, so no split-off energy is given."]}, "run_times": {"this_property": ["r²SCAN+SOC single point with band energies (8 atoms, 75 k-points, with a search for the band edges over many further k-points): 28 s on 16 vCPUs (AMD EPYC)."]}}